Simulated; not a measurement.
{"material": "amorphous Si₁₅Ge₁₂Te₃₈Se₃₅", "nominal_atomic_percent": {"Ge": 12.0, "Se": 35.0, "Si": 15.0, "Te": 38.0}, "how_its_cells_were_made": "A learned potential (a NEP) cooled 6 melts of about 100 atoms (starting temperature 1200 K) at 0.7 K/ps, under 0.3 GPa, and another, PET-MAD, annealed them. VASP, in r²SCAN+rVV10 without spin, then relaxed each glass's atoms and volume at 0 K. The melts were cooled under a load, which was chosen to bring six trial glasses near their measured densities. So fast a quench leaves more disorder than a real glass has, and the composition may really crystallise or unmix.", "cell": "Number 5 of 6. One cell's values scatter about the glass's.", "atoms_in_the_cell": {"Ge": 12, "Se": 35, "Si": 15, "Te": 38}, "structure": {"method": "A learned potential's quench, last relaxed in r²SCAN+rVV10 by our DFT code.", "cubic_cell_side_angstrom": 14.936, "positions_angstrom": {"Ge": [[0.33, 14.9, 1.56], [14.17, 6.67, 8.38], [5.43, 14.34, 4.38], [0.35, 3.31, 11.34], [5.4, 0.38, 8.22], [2.38, 6.35, 4.53], [8.47, 4.44, 6.91], [11.23, 13.76, 6.68], [9.58, 10.99, 5.44], [2.93, 14.22, 4.38], [2.48, 6.83, 6.95], [11.04, 3.03, 4.94]], "Se": [[4.27, 4.87, 4.42], [8.08, 13.27, 12.21], [10.85, 8.97, 5.06], [12.25, 7.91, 8.99], [12.18, 8.52, 13.31], [6.16, 1.34, 3.13], [10.29, 4.48, 8.48], [6.49, 7.71, 10.81], [2.67, 8.37, 3.28], [6.19, 10.61, 13.1], [11.54, 6.97, 1.89], [0.31, 14.64, 14.09], [10.94, 2.27, 2.66], [9.31, 1.54, 12.68], [0.59, 5.53, 3.17], [8.84, 7.88, 8.03], [14.91, 7.96, 0.44], [5.84, 0.7, 14.27], [6.68, 10.84, 9.29], [14.62, 2.18, 2.08], [9.82, 6.16, 11.43], [7.63, 11.39, 1.74], [2.7, 14.85, 2.08], [8.88, 8.18, 14.42], [11.32, 10.45, 1.52], [3.35, 9.86, 11.13], [0.95, 11.61, 1.38], [8.93, 2.37, 5.83], [4.66, 7.86, 6.7], [3.36, 9.25, 14.85], [14.1, 9.06, 3.91], [3.38, 12.87, 13.56], [8.76, 14.45, 0.88], [9.69, 9.93, 11.11], [0.35, 10.82, 12.99]], "Si": [[10.09, 8.17, 12.48], [8.04, 9.06, 9.79], [10.98, 8.53, 0.31], [3.94, 10.69, 13.18], [0.56, 7.76, 2.65], [6.58, 14.93, 1.36], [5.64, 5.9, 5.99], [10.35, 6.63, 9.25], [11.95, 8.89, 3.09], [12.89, 1.2, 3.2], [7.96, 0.03, 13.72], [1.14, 9.83, 14.9], [5.61, 9.79, 11.03], [9.68, 14.64, 11.28], [1.22, 12.58, 14.22]], "Te": [[0.84, 8.68, 7.74], [11.92, 5.48, 5.17], [1.77, 0.68, 6.18], [6.14, 4.41, 8.02], [0.8, 5.83, 10.42], [6.97, 1.62, 9.94], [13.61, 14.15, 10.04], [1.88, 12.73, 9.01], [4.94, 6.43, 13.47], [13.83, 11.72, 8.61], [6.47, 4.38, 12.45], [13.61, 12.59, 6.03], [7.96, 6.17, 4.99], [3.32, 11.28, 7.13], [13.89, 4.99, 14.35], [13.15, 13.67, 2.61], [8.2, 4.12, 14.67], [7.05, 10.3, 5.36], [14.07, 4.65, 6.71], [7.05, 9.18, 2.87], [12.7, 2.91, 11.13], [4.1, 2.17, 6.7], [6.54, 4.89, 1.84], [11.77, 13.37, 11.88], [10.07, 11.55, 7.85], [12.93, 1.43, 5.73], [6.91, 13.98, 6.49], [1.29, 3.64, 13.74], [4.08, 4.86, 0.59], [12.18, 2.95, 13.85], [2.31, 11.72, 4.62], [4.31, 13.83, 10.0], [1.88, 1.65, 10.11], [4.18, 2.69, 11.59], [10.1, 13.23, 4.21], [5.43, 12.69, 2.12], [9.42, 0.52, 8.93], [2.35, 4.54, 8.39]]}}, "density": {"method": "The volume that VASP's r²SCAN+rVV10 gave after the learned potential's quench.", "known_error": "It was about 4% under the measured density in 32 chalcogenide glasses and films.", "g_per_cm3": 4.44}, "thermal_conductivity": {"method": "Calculated by the harmonic theory of Allen and Feldman, in r²SCAN+rVV10 without spin, by our plane-wave PAW DFT code. That relaxed the cell's atoms again at its volume, to 0.003 eV/Å, and found its force constants by perturbation theory, at 300 eV and Γ. They were interpolated to 4×4×4 wavevectors, with the long-ranged forces of the Born charges. A mode's diffusivity sums its couplings to the others by the heat flux, and we gave that sum's delta function a Gaussian's standard deviation of 0.37 meV, which is four spacings of the lower half of the modes. The modes have Bose–Einstein statistics, and the structure is frozen at every temperature. Anharmonicity, the long free paths of sound waves, any electrons' heat and a film's interfaces are left out.", "known_error": "It usually reads low, and it failed its check on changes. For about 35 chalcogenide glasses and films at room temperature, it gave a median of about 0.75 of the measured value, and 0.6 to 1.15 for eight in ten. Most bulk selenides read about 0.7, as did Ge₂Sb₂Te₅, the best-measured film, while one laboratory's films and two Te-rich glasses mostly read high. It followed the changes among bulk Ge–Ga–Se glasses, but among like tellurides it did worse than assuming none. Other temperatures are unchecked, and many such glasses soften or crystallise below 600 K.", "at_300_k_w_per_m_k": 0.129, "along_x_y_and_z_at_300_k_w_per_m_k": [0.151, 0.105, 0.13], "by_temperature_w_per_m_k": {"100 K": 0.118, "150 K": 0.123, "200 K": 0.126, "250 K": 0.128, "300 K": 0.129, "400 K": 0.13, "500 K": 0.13, "600 K": 0.131}}, "dielectric_response": {"method": "Perturbation theory in r²SCAN+rVV10 by our DFT code, on one shifted k-point, with the ions' part from the harmonic modes at Γ. One soft mode can dominate that part in a cell.", "known_error": "These weren't checked against measurements, and defect levels in a quenched cell's gap can inflate them. In 99 chalcogenide cells the electronic constant was a median 6% above that of a method in VASP, and the static one 9%. In this cell, the program warned that the k-points may be too few for this response.", "electronic_dielectric_constant": 8.66, "static_dielectric_constant": 14.2, "mean_born_charges_e": {"Ge": 2.02, "Se": -1.35, "Si": 2.36, "Te": -0.32}}, "run_times": ["r²SCAN+rVV10 relaxation, perturbation theory with a field and Allen–Feldman sums in our DFT code (100 atoms): 1,160 s on 16 vCPUs (AMD EPYC)."]}